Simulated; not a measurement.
{"formula": "Cu10Mn2Fe3Sn5S20", "space_group": "I222", "property": "orbital make-up of the electronic states", "method": {"name": "r²SCAN, with Löwdin's projections of the states", "program": "our DFT code", "known_error": "In our tests on 61 crystals, our DFT code and VASP agreed within 0.05 eV on a centre and 1 point on a share nine times in ten, but another choice of orbitals often changes a share by 10 to 60% of itself, and typically moves a centre by 0.1 eV, or by 0.3 for an early metal's d and 0.7 for a metal's p."}, "notes": ["Our DFT code projects the states on free atoms' orbitals, made orthogonal by Löwdin's method, and our own script averages over energy, so counts and shares are approximate.", "A shell's centre is the mean energy of the middle 80% of its filled states, over all its element's atoms, and its marks are the means around their 10% and 90% points. Its count includes its share of the bonds, so a formally empty shell has one too.", "Energies are from the valence-band top, and states are counted down to −12 eV, or −17 for Sn 5s, Sn 5p and S 3p. A shell may have gaps between its marks, so its centre is a mean and needn't be a level. Weight in a distant band can pull a mark far out, and the centre too.", "The shares of the highest filled and the lowest empty state are means over any states that are degenerate with them. Those within 0.3 eV can differ, since a flatter band nearby can outweigh that state.", "The rest of the states lies in shells that aren't named, such as most elements' outer s, or in no orbital, as between the atoms. Most metals' empty p shells aren't projected on, so their neighbours' counts and shares take in part of that weight.", "These states are calculated without spin–orbit coupling, which would split Sn 5p.", "The remaining notes are on the crystal's structure and ground state.", "r²SCAN can choose the wrong magnetic order, or give one to a crystal that really has none."], "caution": "The crystal's structure or ground state is in some doubt; see the notes after the results.", "structure": {"cell": {"a": 5.461, "b": 10.699, "c": 27.311}, "sites": [["Cu", "4g", 0, 0.2492, 0], ["Cu", "8k", 0.0028, 0.2515, 0.5992], ["Cu", "8k", 0.0021, 0.2491, 0.1992], ["Mn", "4i", 0, 0, 0.3002], ["Fe", "2c", 0, 0, 0.5], ["Fe", "4i", 0, 0, 0.0995], ["Sn", "2b", 0.5, 0, 0], ["Sn", "4j", 0, 0.5, 0.0987], ["Sn", "4j", 0, 0.5, 0.3009], ["S", "8k", 0.2387, 0.1322, 0.5473], ["S", "8k", 0.2394, 0.1313, 0.9482], ["S", "8k", 0.2391, 0.1313, 0.1473], ["S", "8k", 0.247, 0.1354, 0.3503], ["S", "8k", 0.248, 0.1357, 0.7496]], "relaxed_in": "r²SCAN", "starting_structure": "a calculated one from the Materials Project"}, "values": {"filled_shells": {"Cu 3d": {"electrons_per_atom": 9.7, "centre_eV": -1.92, "lower_mark_eV": -4.0, "upper_mark_eV": -0.8}, "Mn 3d": {"electrons_per_atom": 5.3, "centre_eV": -3.17, "lower_mark_eV": -4.8, "upper_mark_eV": -1.4}, "Fe 3d": {"electrons_per_atom": 6.4, "centre_eV": -3.06, "lower_mark_eV": -5.2, "upper_mark_eV": -0.4}, "Sn 5s": {"electrons_per_atom": 1.3, "centre_eV": -8.88, "lower_mark_eV": -14.6, "upper_mark_eV": -3.7}, "Sn 5p": {"electrons_per_atom": 2.0, "centre_eV": null, "lower_mark_eV": null, "upper_mark_eV": -1.9}, "S 3p": {"electrons_per_atom": 4.8, "centre_eV": -4.15, "lower_mark_eV": -6.2, "upper_mark_eV": -1.0}}, "shares_within_0.3_eV_of_the_valence_band_top_percent": {"Fe 3d": 36, "S 3p": 28, "Cu 3d": 26, "Mn 3d": 3, "Sn 5p": 2, "Sn 5s": 2, "the rest": 4}, "shares_within_0.3_eV_of_the_conduction_band_bottom_percent": {"Fe 3d": 58, "S 3p": 18, "Sn 5s": 7, "Cu 3d": 5, "Mn 3d": 2, "Sn 5p": 1, "the rest": 9}, "shares_of_the_highest_filled_state_percent": {"Fe 3d": 61, "S 3p": 16, "Cu 3d": 12, "Sn 5p": 3, "Sn 5s": 2, "Mn 3d": 2, "the rest": 4}, "shares_of_the_lowest_empty_state_percent": {"S 3p": 22, "Sn 5s": 17, "Fe 3d": 17, "Mn 3d": 4, "Cu 3d": 2, "Sn 5p": 1, "the rest": 38}}, "ground_state": {"method": "r²SCAN", "program": "our DFT code", "energy_above_hull_meV_per_atom": 16, "magnetic_order": "antiferromagnetic"}, "notes_on_the_results": {"notes": ["Part of Sn 5p lies far down, among the s bands, which pull its lower mark down to −13.9 eV, and can pull its centre too, which comes out at −6.57 eV, so neither is given as a value.", "The remaining notes are on the crystal's structure and ground state.", "Without a U, the gap in r²SCAN of a compound with moments on an open d shell can be several times too narrow."]}, "run_times": {"this_property": ["Our DFT code, r²SCAN single point with density of states (80 atoms, 3×3×3 k-mesh, 6×6×6 k-mesh for the density of states, spin-polarised): 34 min on 16 vCPUs (AMD EPYC)."]}}